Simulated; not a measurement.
{"formula": "Sr2CuIrO6", "space_group": "I4/m", "property": "band gap and magnetic moments under pressure", "method": {"name": "r²SCAN, from cells of slightly less and more volume with the shape and atoms relaxed, at 0 K", "program": "dft", "known_error": "In our tests of r²SCAN on nine mostly stiff crystals without moments, the gap's dE/d ln V was on average 1.0 eV from the measured one and its dE/dP 7 meV per GPa, though a soft crystal's error per GPa can be many times that, and those tests say nothing of a magnet's slopes."}, "notes": ["The slopes leave out spin–orbit coupling, which can change them.", "The remaining notes are on the crystal's structure and ground state.", "The magnetic orders were compared without spin–orbit coupling, which is strong on Ir, and can change which is lowest.", "r²SCAN can choose the wrong magnetic order, or give one to a crystal that really has none."], "caution": "The crystal's structure or ground state is in some doubt; see the notes after the results.", "structure": {"cell": {"a": 5.352, "c": 8.562}, "sites": [["Sr", "4d", 0, 0.5, 0.25], ["Cu", "2a", 0, 0, 0], ["Ir", "2b", 0, 0, 0.5], ["O", "4e", 0, 0, 0.2735], ["O", "8h", 0.196, 0.3059, 0]], "relaxed_in": "r²SCAN", "starting_structure": "a calculated one, made by putting other elements into a structure from the Materials Project or the Crystallography Open Database and relaxing it with the learned potential PET-OMat"}, "values": {"gap_slope_with_pressure_meV_per_GPa": -7.5, "gap_slope_with_log_volume_eV": 1.03, "least_direct_gap_slope_with_log_volume_eV": 1.1, "log_moment_slope_with_log_volume": 0.15, "hydrostatic_bulk_modulus_GPa": 137}, "ground_state": {"method": "r²SCAN", "program": "dft", "energy_above_hull_meV_per_atom": 0, "band_gap_eV": 0.55, "band_gap_with_spin_orbit_eV": 0.54, "magnetic_order": "antiferromagnetic"}, "notes_on_the_results": {"notes": ["With 2% less and more volume (steps of 0.02 in ln V), and the shape and atoms relaxed, in the same magnetic order, the pressure changes by +2.88 and −2.58 GPa, which is a bulk modulus of 137 GPa. Each 1% of volume changes a by 0.24% and c by 0.53%.", "The r²SCAN gap changes by −24 meV when squeezed and by +17 meV when stretched, so dE/d ln V is 1.03 eV and dE/dP is −7.5 meV per GPa.", "The least direct gap changes by −24 meV when squeezed and by +20 meV when stretched, so its dE/d ln V is 1.10 eV and its dE/dP is −8.0 meV per GPa.", "The integral of the spin density's size, which is 0.35 μB per atom, changes by −0.32% when squeezed and by +0.27% when stretched, so d ln m/d ln V is 0.15.", "The remaining notes are on the crystal's structure and ground state.", "In its magnetic order, a distortion shifts atoms by up to 0.04 Å, which is averaged out in the structure that is given.", "Without a U, the gap in r²SCAN of a compound with moments on an open d shell can be several times too narrow."]}, "run_times": {"this_property": ["r²SCAN relaxation in a fixed cell, 9 runs (20 atoms, 168 k-points, spin-polarised): from 62 s (1 step) to 3.0 min (6 steps) on 16 vCPUs (AMD EPYC), summing to 18 min.", "r²SCAN single point with band energies, 3 runs (20 atoms, 168 k-points, bands at 96 k-points, spin-polarised): 61 to 83 s each on 16 vCPUs (AMD EPYC), summing to 3.5 min.", "Together these used 5.8 vCPU-hours."]}}